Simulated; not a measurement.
{"formula": "Au2CuAl", "space_group": "Fm-3m", "property": "relaxed structure and formation energy", "method": {"name": "r²SCAN", "program": "our DFT code", "known_error": "On alloys and other crystals with few anions or none in our tests, it missed measured formation enthalpies by 0.05 eV per atom and volumes by 1.5% on average. Its competing phases and elements may have used one too. Put on one zero, their energies agreed within 0.13 meV per atom in nine of ten, but about one magnetic run in fifty ended in another state."}, "notes": ["A learned potential took the relaxation's first steps, and DFT finished it. No distortion of lower symmetry was looked for, except any that an order of spins or orbitals brings, so the crystal may be unstable against one.", "The values with spin–orbit coupling rest on a further run, with no atom moved. All the others leave it out. In our tests on six compounds, our DFT code and VASP differed by 0.01 eV per atom on average in the coupling's effect on the formation energy.", "The hull is built from a list of measured and predicted phases of these elements, in the same method. Most of those were relaxed by a learned potential and then loosely by DFT, which in a few left the potential's cell as it was.", "In our tests the cohesive energies of 22 transition metals missed by 0.4 eV per atom on average, and a compound carries its elements' errors in proportion.", "The states at the Fermi level are averaged over about 0.1 eV.", "The formation energy is relative to fcc Au, fcc Cu and fcc Al.", "Our list of phases has no other structure of this formula, so none was compared.", "The relaxed crystal is itself among the listed phases, one from the Materials Project."], "values": {"formation_energy_eV_per_atom": -0.262, "energy_above_hull_meV_per_atom": 0, "cohesive_energy_eV_per_atom": 3.84, "band_gap_eV": 0.0, "states_at_fermi_level_per_eV_per_atom": 0.25, "unenhanced_sommerfeld_coefficient_mJ_per_K2_per_mol_of_atoms": 0.59, "density_g_per_cm3": 13.31, "volume_Å3_per_atom": 15.11, "magnetic_order": "none", "formation_energy_with_spin_orbit_eV_per_atom": -0.278, "band_gap_with_spin_orbit_eV": 0.0, "states_at_fermi_level_with_spin_orbit_per_eV_per_atom": 0.25, "dimensions_of_bonding": 3, "is_polar": false, "nearest_neighbours_Å": {"Au–Al": 2.7, "Au–Cu": 2.7}, "neighbours": {"Au": "4 Cu at 2.70 Å, 4 Al at 2.70 Å and 6 Au at 3.12 Å", "Cu": "8 Au at 2.70 Å and 6 Al at 3.12 Å", "Al": "8 Au at 2.70 Å and 6 Cu at 3.12 Å"}, "lowest_mixture_of_other_formulas": [{"formula": "CuAu4Al2", "space_group": "R-3m", "share_of_atoms": 0.636, "formation_energy_eV_per_atom": -0.293, "structure_is_from": "Alexandria"}, {"formula": "Cu3Au4Al", "space_group": "I4/mmm", "share_of_atoms": 0.182, "formation_energy_eV_per_atom": -0.16, "structure_is_from": "Alexandria"}, {"formula": "Cu2AuAl", "space_group": "Pmmn", "share_of_atoms": 0.182, "formation_energy_eV_per_atom": -0.245, "structure_is_by_analogy": true}], "energy_above_that_mixture_meV_per_atom": -2}, "structure": {"cell": {"a": 6.23}, "sites": [["Au", "8c", 0.25, 0.25, 0.25], ["Cu", "4a", 0, 0, 0], ["Al", "4b", 0.5, 0.5, 0.5]], "relaxed_in": "r²SCAN", "before_relaxation": {"source": "a calculated one from the Open Quantum Materials Database", "space_group": "Fm-3m", "cell": {"a": 6.292}, "sites": [["Au", "8c", 0.25, 0.25, 0.25], ["Cu", "4a", 0, 0, 0], ["Al", "4b", 0.5, 0.5, 0.5]]}}, "notes_on_the_results": {"notes": ["No lower state came from starting with parallel spins."]}, "run_times": {"relaxation_and_ground_state": ["The learned potential PET-MAD, first guess at the structure, which DFT may not use (4 atoms): 12 s on 4 vCPUs (Intel Xeon).", "Our DFT code, r²SCAN single point, 4 runs (4 atoms): from 4 s (5×5×5 k-mesh, spin-polarised) to 7 s (8×8×8 k-mesh, spin-polarised, light settings) on 4 vCPUs (AMD EPYC), summing to 22 s.", "Our DFT code, r²SCAN relaxation, 2 runs (4 atoms): 6 s (9×9×9 k-mesh, 2 steps) and 13 s (15×15×15 k-mesh, 5 steps) on 4 vCPUs (AMD EPYC).", "Our DFT code, r²SCAN single point with band energies (4 atoms, 9×9×9 k-mesh, bands at 132 k-points): 8 s on 4 vCPUs (AMD EPYC).", "Our DFT code, r²SCAN single point with density of states (4 atoms, 13×13×13 k-mesh): 8 s on 4 vCPUs (AMD EPYC).", "Our DFT code, r²SCAN+SOC single point with density of states (4 atoms, 13×13×13 k-mesh): 9 s on 16 vCPUs (AMD EPYC).", "Together these used 7.0 vCPU-minutes."]}}